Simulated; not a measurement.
{"formula": "PdAgAuAl", "space_group": "P4mm", "property": "optical response and colour of a metal", "method": {"name": "r²SCAN", "program": "dft", "known_error": "In our tests on 21 metals, its reflectance near 633 nm missed the measured one by 4 percentage points in the median, but by 19 to 28 in copper, TiN and AuAl₂, and in an earlier test by 38 in VN."}, "notes": ["The spectrum is that of independent particles, without local fields or spin–orbit coupling. The free electrons' damping isn't calculated, but taken as 0.1 eV. The transitions between bands are smeared by 0.1 eV, and their lifetimes, which would smooth peaks and dips, are left out.", "A reflectance is a flat surface's at normal incidence, and the colour is that of its mirror reflection in daylight. They and ε are means over polarisations. The film is free-standing and has that mean ε, and the sunlight is AM1.5G. The sphere is far smaller than the wavelength, and a value for a range is a mean over photon energy.", "r²SCAN puts the filled d bands of Ag and Au too high, so any transitions from them begin too low, in a true metal by some tenths of an eV.", "The lowest plasmon is taken as the first energy at which ε₁ rises through zero with an ε₂ under 2, or under 5 if that zero is sharp."], "values": {"unscreened_plasma_energy_of_free_electrons_eV": 7.28, "polarisation_of_plasmon_and_onset": "none, as they are those of the mean ε", "lowest_plasmon_eV": null, "interband_onset_eV": null, "reflectance_percent": {"450 nm": 57, "550 nm": 70, "633 nm": 81, "650 nm": 82}, "permittivity_at_633_nm": {"ε1": -15, "ε2": 7.6}, "interband_ε2": {"0.5 eV": 79, "0.75 eV": 37, "1 eV": 30, "1.25 eV": 30, "1.5 eV": 20, "2 eV": 6.8, "3 eV": 5.9, "5 eV": 4.3}, "plasmonic_quality_−ε1/ε2_at_633_nm": 2.0, "colour_CIELAB": {"L*": 87, "a*": 3, "b*": 13, "C*": 13}, "sunlight_absorbed_by_an_opaque_piece_percent": 24, "daylight_through_a_10_nm_film_percent": 41, "width_of_hyperbolic_range_eV": 0.0, "absorption_of_a_small_sphere_in_water_um2_per_um3": {"400 to 700 nm": 28, "700 to 1350 nm": 2.3}, "mean_interband_ε2_from_800_to_2500_nm": 35}, "structure": {"cell": {"a": 3.001, "c": 7.052}, "sites": [["Pd", "1a", 0, 0, 0], ["Ag", "1b", 0.5, 0.5, 0.2765], ["Au", "1a", 0, 0, 0.564], ["Al", "1b", 0.5, 0.5, 0.8009]], "relaxed_in": "r²SCAN", "starting_structure": "a calculated one from the Alexandria database"}, "ground_state": {"method": "r²SCAN", "program": "dft", "energy_above_hull_meV_per_atom": 60, "magnetic_order": "none"}, "notes_on_the_results": {"notes": ["The free electrons' plasma energy is 7.28 eV (7.2 across c and 7.3 along c). The mean ε₁ first rises through zero at 5.27 eV, but with an ε₂ of 4.4 that is too damped to count as a plasmon. With such a loss a zero counts only if its width is under a fifth of its energy, and this one's width is more than that energy. The mean ε has no plasmon up to 24 eV.", "Up to 8 eV, the mean ε₂ of the transitions between bands has a local peak of 79 at 0.5 eV. It is already over 1 at 0.3 eV, the lowest energy that is looked at, so no onset is given.", "At 633 nm, depending on the polarisation, it reflects 79% across c and 84% along c, a contrast of 5 points.", "The absorption of a small sphere of it in water has no strong, clear peak between 0.5 and 5 eV, but rises to 82 μm² per μm³ by 5 eV. The sphere's plasmon needs ε₁ near −3.5 and a small ε₂.", "From 5.16 eV to 6.56 eV, ε₁ is negative for one polarisation and positive for another. But to count as hyperbolic it has to be larger in size than ε₂ in both, and no such range is 0.05 eV wide. Within that stretch it comes nearest at 6.03 eV, where ε is 0.37 + 4.1i across c and −0.36 + 3.9i along c."]}, "run_times": {"this_property": ["r²SCAN single point with independent-particle optics (4 atoms, 968 k-points, 484-point k-mesh for the optics, 56 bands, k·p interpolation between the k-points): 32 s on 4 vCPUs (AMD EPYC)."]}}